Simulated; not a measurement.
{"formula": "SrCa4O5", "space_group": "C2/m", "property": "point defect", "of": {"defect": "Ca vacancy", "site": ["Ca", "4i", 0.399, 0, 0.5952]}, "method": {"name": "HSE06 supercell at one k-point, with the atoms held where r²SCAN left them after a search in PBEsol, and corrected for its size", "program": "VASP 6.6.1, with our DFT code for the band gap and the permittivities, and pydefect 0.10.1 for the correction", "known_error": "This sort of defect wasn't checked systematically, but donors' levels deeper than 0.1 eV were 0.3 eV from measured ones on average, and anion vacancies' 0.5 eV; it binds localised holes less deeply than our study in r²SCAN, by up to 2 eV in the widest gaps."}, "notes": ["Only the nearest neighbours are listed, so longer bonds may be left out.", "The remaining notes are on the crystal's structure and ground state.", "The gap in r²SCAN is typically 20 to 30% too narrow, by our tests."], "caution": "Some of these results are doubtful; see the notes after them.", "values": {"host_band_gap_eV": 5.16, "stable_charges": [2, -1, -2], "transition_levels": [{"charges": "+2/-1", "above_valence_band_eV": 0.52, "below_conduction_band_eV": 4.64}, {"charges": "-1/-2", "above_valence_band_eV": 0.95, "below_conduction_band_eV": 4.21}]}, "structure": {"cell": {"a": 11.429, "b": 3.44, "c": 8.452, "beta": 119.49}, "sites": [["Sr", "2a", 0, 0, 0], ["Ca", "4i", 0.1979, 0, 0.7962], ["Ca", "4i", 0.399, 0, 0.5952], ["O", "2c", 0, 0, 0.5], ["O", "4i", 0.2039, 0, 0.3082], ["O", "4i", 0.3951, 0, 0.1074]], "relaxed_in": "r²SCAN", "starting_structure": "a calculated one from the Alexandria database"}, "ground_state": {"method": "r²SCAN", "program": "our DFT code", "energy_above_hull_meV_per_atom": 20, "magnetic_order": "none"}, "notes_on_the_results": {"notes": ["Charges from +2 to −2 were calculated, in a supercell of 80 atoms whose images lie 10.9 Å apart. There, at one mean-value k-point, away from Γ, VASP relaxed 37 defect structures with PBEsol, and then, with r²SCAN, the best at each charge that the defect held. A relaxation stops, often at its first step in the second functional, once it is predicted to gain under 4 meV more in the first or 8 meV in the second, and that gain is counted. One that runs out of steps may have up to 50 meV left. The size correction (after Kumagai and Oba) uses a static permittivity of 15.0 to 16.1 by axis. Of two sites it is on the one that is lowest at a charge of −2, by 0.12 eV in PBEsol. Its other charges were started only there, and on another site its levels may differ.", "VASP then ran HSE06 on five of the defect's structures and on the perfect cell, with the atoms held. Those are the states that were stable in r²SCAN or might become so, and the hybrid hasn't tested any other charge. The valence-band top is the perfect cell's highest level, moved by r²SCAN's step from its k-point to the true top, and the gap of 5.2 eV is HSE06's by our DFT code.", "As the Fermi level rises through the gap, the defect's charge goes from +2 to −1, then −2. (+2/−1) lies 0.52 eV above the valence-band top and 4.64 eV below the conduction-band bottom. It takes more than one electron at once (negative U), and there the charge +1 lies 0.15 eV higher and 0 lies 0.47 eV higher. (−1/−2) lies 0.95 eV above the valence-band top and 4.21 eV below the conduction-band bottom.", "Counting from the valence-band top, the study from r²SCAN's energies, in the same gap, has (+2/−1) unsettled at 0.21 eV; (−1/−2) at 1.47 eV. That study's energy at a charge of −1 isn't plain r²SCAN's, whose self-interaction tends to spread a carrier. The trapped hole's energy is taken from its orbital, as calculated in the same structure without that carrier. Not all of that study's levels are settled.", "At a charge of −2, its 6 nearest O (at first 2.35 to 2.46 Å away) move about 0.2 Å outwards. At a charge of −1, with one unpaired electron and 81% of the atoms' spin on one O, its 6 nearest O (at first 2.35 to 2.46 Å away) move about 0.2 Å outwards. At a charge of +2, one O atom nearby moves 2.1 Å, into the empty site, and then has 2 O at 1.50 Å.", "At a charge of +1, HSE06 leaves a force of 1.4 eV/Å, net of any in the perfect cell, on an atom of a localised state that misses being stable by 0.15 eV, so that state might gain up to some tenths of an eV by relaxing. With self-interaction taken out, the study in r²SCAN traps a hole 1.47 eV from the valence-band top, at a charge of −1. Methods can differ by half an eV or more on such a carrier, even on one structure.", "At a charge of +2 at least one starting structure didn't settle, or rearranged the whole cell, and is left out. At a charge of 0 or above, the vacancy's holes can bond the anions around it in many ways. So further starting structures brought those anions together, or moved one towards the empty site. The most promising new structures, if any, were also relaxed in r²SCAN, and count where it finds them clearly lower. A still lower one isn't ruled out.", "HSE06 often makes so wide a gap too narrow, by a few tenths of an eV or, in the widest, by over 2 eV, so levels may lie further from one edge or both than is given, and one just inside the true gap may be missed."]}, "run_times": {"this_property": ["Our DFT code, r²SCAN single point (10 atoms, 81 k-points): 8 s on 4 vCPUs (AMD EPYC).", "Our DFT code, HSE06 single point (10 atoms, 36 k-points): 27 s on 16 vCPUs (AMD EPYC).", "Our DFT code, r²SCAN single point with band energies (10 atoms, 144 k-points, bands at 4 k-points): 10 s on 4 vCPUs (AMD EPYC).", "Our DFT code, r²SCAN DFPT Γ-point phonons, permittivity and Born charges with their ground state (10 atoms, 81 k-points, further k-points of its own for the field's response): 19 s on 16 vCPUs (AMD EPYC).", "pydefect, finite-size charge corrections, 40 runs: 2 to 6 s each on 4 vCPUs, summing to 1.9 min.", "Its runs, timed or not, include those on the perfect crystal, and the semilocal search for the defect's structures."]}}